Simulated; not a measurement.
{"what": "The passage of one K atom through monolayer 1T-PtS₂ with no defect.", "series": ["Metals through monolayer 1T-PtS₂ with no defect (the metal changes)", "K through openings in monolayer 1T-PtS₂ (the opening changes)", "K through sheets with no defect (the sheet changes)"], "method": "Plane-wave PAW DFT in our DFT code, with a smooth cutoff about 570 eV, Gaussian smearing of 0.01 eV, a dipole correction and a search for lower electronic states at each minimum and top. Structures, and every value that names no other method, are from r²SCAN+rVV10 on Γ alone, at its own lattice constant. The values of HSE06+rVV10, rev-vdW-DF2, RPBE are single points at those structures, and not their own minima or saddles. HSE06's rVV10 has our DFT code's own fitted damping. RPBE has no dispersion. Each value under energies includes the change that r²SCAN+rVV10 gave on a Γ-centred 3×3 k-mesh. The periodic cell is neutral, with one guest, and the sheet free-standing, with no substrate, metal film or field. Energies are static, with no zero-point or thermal terms, and with collinear spin and no spin–orbit coupling.", "search": "The learned potential PET-MAD-S 1.6 proposed the structures: it dropped the atom on up to ten spots of each face (or of one, where they're alike) and put it at 16 random places in the sheet, all within 2.4 Å of the cell's middle, and relaxed 14 ways through, of which 3 had their minima relaxed in DFT. The minima and tops given here were then relaxed in r²SCAN+rVV10, with every atom free and the cell fixed, the tops by a climbing elastic band. The atom was also dropped on any of the usual sites that those lacked in r²SCAN+rVV10 itself. The path is the lowest over all those hops, which may be joined through copies by symmetry. Hops that looked far lower than the highest weren't climbed. No path was tried on which the atom stays behind in place of one of the sheet's, so a lower route may exist. The landings and the path were chosen on the coarser k-mesh. In choosing the deepest minimum, one more within 0.15 eV of the lowest was also compared on the finer one.", "lab_check": "The barriers are unchecked, as we found no measured one for a metal's passage through a known opening. Against related measurements, mostly on supported sheets or bulk crystals, r²SCAN+rVV10 missed two of our marks. Taking a top under the free atom's energy plus 0.3 eV as passable, it gave 4 of 5 reported outcomes (3 of them inferred with DFT's help), but not the only one that was blocked, Au at bilayer silica. For K on graphene it gave a binding 46% (0.46 eV) stronger, and a height just over 7% lower, than those on graphite, against marks of 25% and 7%. It met our marks on 6 bond lengths in graphene's holes (1.2% off on average; 4 are EXAFS fits of N-doped carbon powders) and on adatoms' sites and magnetism (5 of 6 right, but not Co's site).", "known_errors": "The search can miss a lower path or minimum. A second one, with other random starts and twice the effort, moved 5 of 58 random cases' barriers by over 0.1 eV: one down by 0.4 eV (53%), and four up by 8 to 14%. Another learned potential led DFT to a barrier over 0.1 eV lower in 2 of 27 (by 4 to 5%), and to such a deeper minimum in 1 of 28 (by 7% of its binding). Cells about twice as large moved 10 barriers by 0.05 eV on average (1.5% of their mean, but 45% of the smallest), and their binding energies by up to 7%, though the cases that depend most on the k-mesh weren't among them. In 4 cases VASP, on the same structures, differed by up to 0.02 eV in the barrier (at most 8%) and up to 0.13 eV in the binding energy (29% of that one).", "definitions": "A minimum counts if the guest has pulled none of the sheet's atoms from its place, or else only where no other was found. A landing is the lowest such one that an atom dropped from that side relaxed into, which can lie within the sheet, or at which the proposed paths stopped at over 1.8 Å from the middle on that side, if the way from there has the same top. A barrier is the path's top over that landing, so it leaves out the energy to get away again afterwards. The binding energy is the free atom's and the empty sheet's, less that of the deepest minimum that counts, which needn't lie on the path. A height is over the sheet's middle plane, as that lies about the atom. The solid metal is bcc K.", "empty_sheet": {"cell": "Pt16S32", "unstrained_lattice_constant_A": 3.524, "faces_are_alike": true, "widest_straight_channel_radius_to_the_nuclei_A": 1.16, "cell_moment_muB": {"r²SCAN+rVV10": 0.0, "HSE06+rVV10": 0.0, "rev-vdW-DF2": 0.0, "RPBE": 0.0}, "highest_filled_and_lowest_empty_level_from_the_upper_vacuum_eV": {"r²SCAN+rVV10": [-6.82, -4.58], "HSE06+rVV10": [-7.11, -4.36]}}, "free_atom_moment_muB": {"r²SCAN+rVV10": 1.0, "HSE06+rVV10": 1.0, "rev-vdW-DF2": 1.0, "RPBE": 1.0}, "outcome": "In r²SCAN+rVV10 the cell's moment is 1 μB at the upper landing and 3 at the top, so the barrier assumes that the spin changes freely on the way.", "energies": {"barrier_from_above_eV": {"r²SCAN+rVV10": 6.47, "HSE06+rVV10": 6.66, "rev-vdW-DF2": 6.07, "RPBE": 5.87}, "binding_energy_eV": {"r²SCAN+rVV10": 2.25, "HSE06+rVV10": 2.1, "rev-vdW-DF2": 2.01, "RPBE": 1.66}, "top_over_the_free_atom_eV": {"r²SCAN+rVV10": 4.21, "HSE06+rVV10": 4.56, "rev-vdW-DF2": 4.06, "RPBE": 4.21}, "deepest_minimum_over_the_solid_metal_eV": {"r²SCAN+rVV10": -1.33}, "top_over_the_solid_metal_eV": {"r²SCAN+rVV10": 5.14}}, "agreement": {"barrier_from_above": "The 4 functionals span 0.79 eV (12% of r²SCAN+rVV10's value), and agree on the sign.", "binding_energy": "The 4 functionals span 0.59 eV (26% of r²SCAN+rVV10's value), and agree on the sign.", "top_over_the_free_atom": "The 4 functionals span 0.50 eV (12% of r²SCAN+rVV10's value), and agree on the sign."}, "rates": {"about": "log₁₀ of the passages a second of an atom at the upper landing, by Arrhenius's law with an assumed, and not calculated, attempt frequency of 10¹³ per second. It leaves out getting away on the far side, and the atom's leaving by easier ways.", "at_100_C": {"r²SCAN+rVV10": -74.4, "HSE06+rVV10": -77.0, "rev-vdW-DF2": -69.0, "RPBE": -66.3, "spread_in_decades": 10.7}, "at_400_C": {"r²SCAN+rVV10": -35.4, "HSE06+rVV10": -36.9, "rev-vdW-DF2": -32.4, "RPBE": -30.9, "spread_in_decades": 5.9}}, "landing_from_above": {"height_A": 3.67, "nearest_neighbours_A": {"S": [3.12, 3.13, 3.13]}, "guest_hirshfeld_moment_muB": 0.03, "guest_bader_charge_e": 0.89, "largest_move_of_a_sheet_atom_A": 0.06, "cell_moment_muB": {"r²SCAN+rVV10": 1.0, "HSE06+rVV10": 1.0, "rev-vdW-DF2": 1.0, "RPBE": 1.0}, "about_the_moments": "On the finer k-mesh r²SCAN+rVV10 gives the cell 0.78 μB, so these moments, and the splitting of any levels, come partly from the coarser one.", "highest_filled_and_lowest_empty_level_from_the_upper_vacuum_eV": {"r²SCAN+rVV10": [-3.53, -3.22], "HSE06+rVV10": [-3.66, -3.02]}}, "top_of_the_path": {"height_A": 0.32, "nearest_neighbours_A": {"S": [2.77, 2.77, 2.81], "Pt": [2.82, 2.94, 2.94]}, "guest_hirshfeld_moment_muB": 0.04, "guest_bader_charge_e": 0.75, "sheet_bonds_opened": ["Pt–S from 2.39 to 5.07 Å", "Pt–S from 2.39 to 5.07 Å", "Pt–S from 2.39 to 4.77 Å", "Pt–S from 2.39 to 4.77 Å"], "largest_move_of_a_sheet_atom_A": 2.74, "cell_moment_muB": {"r²SCAN+rVV10": 3.0, "HSE06+rVV10": 1.0, "rev-vdW-DF2": 1.0, "RPBE": 1.0}, "about_the_moments": "On the finer k-mesh r²SCAN+rVV10 gives the cell 1.0 μB, so these moments, and the splitting of any levels, come partly from the coarser one.", "highest_filled_and_lowest_empty_level_from_the_upper_vacuum_eV": {"r²SCAN+rVV10": [-5.99, -5.7], "HSE06+rVV10": [-6.26, -5.58]}, "energy_of_bending_the_sheet_alone_eV": 6.79}, "path": {"about": "From above to below, in r²SCAN+rVV10, without the finer mesh. Energies count from the landing from above, and the images' include the smearing's entropy.", "steps": [{"minimum_eV": 0.0, "height_A": 3.67, "nearest_neighbours_A": {"S": [3.12, 3.13, 3.13]}}, {"hop": "climbed", "top_eV": 6.37, "images_height_A": [3.67, 3.64, 3.22, 0.32, -1.94, -3.02, -3.26, -3.57, -3.67], "images_eV": [0.0, 0.54, 4.45, 6.37, 4.73, 3.87, 1.76, 0.05, 0.0], "images_cell_moment_muB": [1.0, 1.0, 1.0, 3.0, 1.0, 1.0, 1.0, 1.0, 1.0]}, {"minimum_eV": 0.0, "height_A": -3.67, "nearest_neighbours_A": {"S": [3.12, 3.13, 3.13]}}], "higher_paths_tops_eV": [6.77, 7.23]}, "structures": {"about": "Cartesian positions in Å, from r²SCAN+rVV10, of the guest and of 24 of the sheet's atoms about its way.", "cell": [[14.094, 0.0, 0.0], [-7.047, 12.206, 0.0], [0.0, 0.0, 16.0]], "empty": ["Pt -0.88 1.53 0.00", "S 0.88 0.51 1.25", "S -0.88 -0.51 -1.25", "S -0.88 3.56 1.25", "S -2.64 2.54 -1.25", "Pt 0.88 -1.53 0.00", "S 2.64 -2.54 1.25", "S 0.88 -3.56 -1.25", "Pt 2.64 1.53 0.00", "S 2.64 -0.51 -1.25", "S 0.88 2.54 -1.25", "S -6.17 0.51 1.25", "Pt -4.40 -4.58 0.00", "S -2.64 -5.59 1.25", "Pt -6.17 -1.53 0.00", "S -4.40 -2.54 1.25", "Pt -4.40 1.53 0.00", "S -2.64 0.51 1.25", "S -4.40 -0.51 -1.25", "Pt -0.88 -4.58 0.00", "S 0.88 -5.59 1.25", "Pt -2.64 -1.53 0.00", "S -0.88 -2.54 1.25", "S -2.64 -3.56 -1.25"], "landing_from_above": ["K -0.88 -0.51 3.68", "Pt -0.88 1.53 0.00", "S 0.85 0.49 1.27", "S -0.88 -0.51 -1.25", "S -0.88 3.56 1.25", "S -2.63 2.54 -1.24", "Pt 0.88 -1.53 0.00", "S 2.64 -2.54 1.25", "S 0.88 -3.55 -1.25", "Pt 2.65 1.53 -0.01", "S 2.64 -0.51 -1.25", "S 0.87 2.54 -1.25", "S -6.17 0.52 1.24", "Pt -4.40 -4.58 0.00", "S -2.64 -5.60 1.24", "Pt -6.17 -1.52 0.00", "S -4.40 -2.54 1.25", "Pt -4.42 1.53 -0.01", "S -2.61 0.49 1.27", "S -4.40 -0.52 -1.25", "Pt -0.88 -4.59 -0.01", "S 0.88 -5.60 1.24", "Pt -2.64 -1.53 0.00", "S -0.88 -2.51 1.27", "S -2.65 -3.55 -1.25"], "top_of_the_path": ["K -1.81 -1.05 0.42", "Pt -0.83 1.72 0.33", "S 0.93 0.54 1.48", "S -2.31 -1.33 -3.43", "S -0.85 3.78 1.48", "S -2.56 2.59 -1.07", "Pt 1.08 -1.58 0.34", "S 2.85 -2.63 1.48", "S 0.97 -3.51 -1.07", "Pt 2.67 1.54 0.16", "S 2.61 -0.49 -1.07", "S 0.89 2.51 -1.07", "S -6.15 0.49 1.24", "Pt -4.36 -4.65 -0.16", "S -2.65 -5.57 1.24", "Pt -6.20 -1.45 -0.16", "S -4.24 -2.45 0.67", "Pt -4.38 1.63 0.11", "S -2.67 1.23 1.75", "S -4.77 -0.13 -1.53", "Pt -0.78 -4.60 0.11", "S 0.94 -5.61 1.37", "Pt -3.41 -1.97 -1.71", "S -0.27 -2.92 1.75", "S -2.49 -4.06 -1.52"]}, "run_times": ["relaxation with r²SCAN+rVV10 in our DFT code (3 atoms): 8 s on 8 vCPUs (AMD EPYC).", "starting structures, relaxed by the learned potential PET-MAD-S 1.6 (48 atoms): 29 s on 4 vCPUs (AMD EPYC).", "r²SCAN+rVV10 relaxations in our DFT code, with searches for lower electronic states, 11 runs (48 to 49 atoms): 41 to 332 s each on 16 vCPUs (AMD EPYC, AMD EPYC 9755, Intel Xeon).", "a search for resting places and paths, by the learned potential PET-MAD-S 1.6 (49 atoms): 586 s on 8 vCPUs (Intel Xeon).", "r²SCAN+rVV10 climbing elastic band in our DFT code, with a search for lower electronic states at its top, 3 runs (49 atoms): 896 to 1,699 s each on 16 vCPUs (AMD EPYC, Intel Xeon).", "single points in our DFT code, with searches for lower electronic states, by r²SCAN+rVV10, rev-vdW-DF2, RPBE, 5 runs (1 to 49 atoms): 86 to 1,100 s each on 16 vCPUs (AMD EPYC, Intel Xeon, Intel Xeon 6975P-C).", "HSE06+rVV10 single point in our DFT code, started from r²SCAN+rVV10's, with searches for lower electronic states, 2 runs (49 atoms): 402 to 1,436 s each on 16 vCPUs (AMD EPYC, Intel Xeon).", "single points in our DFT code, with searches for lower electronic states, by r²SCAN+rVV10 (48 atoms): 405 s on 16 vCPUs (Intel Xeon).", "HSE06+rVV10 single point in our DFT code, started from r²SCAN+rVV10's, with searches for lower electronic states (1 atoms): 17 s on one H200.", "HSE06+rVV10 single point in our DFT code, started from r²SCAN+rVV10's, with searches for lower electronic states (48 atoms): 26 s on one H100.", "r²SCAN+rVV10 relaxation of the solid metal in our DFT code (1 atoms): 26 s on 8 vCPUs (Intel Xeon)."]}